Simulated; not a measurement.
{"formula": "MnN", "space_group": "Pmmn", "property": "altermagnetism and spin splitting", "method": {"name": "r²SCAN", "program": "dft", "known_error": "Its classing of a given order agreed with a second analysis for all 137 antiferromagnets in our tests, so it is as sure as the calculated order and structure."}, "notes": ["These values belong to the calculated collinear order, which may well not be the real one, and another order would have others.", "The remaining notes are on the crystal's structure and ground state.", "r²SCAN can give a metal moments that are too large, or that the real one lacks, and can choose the wrong order.", "r²SCAN's large moments on Mn made several metals' volumes over 5% too large in our tests."], "structure": {"origin_choice": 2, "cell": {"a": 3.477, "b": 9.763, "c": 4.124}, "sites": [["Mn", "2a", 0.25, 0.25, 0.0559], ["Mn", "4e", 0.25, 0.6, 0.4684], ["N", "2b", 0.25, 0.75, 0.1924], ["N", "4e", 0.25, 0.0878, 0.3491]], "relaxed_in": "r²SCAN", "starting_structure": "a calculated one from the Alexandria database"}, "values": {"is_altermagnet": false, "largest_spin_moment_within_a_sphere_μB": 3.36}, "measured": ["Measured on MnN (theta-MnN, tetragonally distorted NaCl type, I4/mmm): ordered moment 3.3 μB (for Mn, 300 K, neutron powder diffraction).", "Measured on MnN (θ, tetragonally distorted rocksalt, I4/mmm): ordered moment 3.3 μB (for Mn, 298 K, neutron powder diffraction)."], "ground_state": {"method": "r²SCAN", "program": "dft", "energy_above_hull_meV_per_atom": 174, "magnetic_order": "antiferromagnetic"}, "notes_on_the_results": {"notes": ["In the calculated order, spins are opposed in all of the Mn2–Mn2 pairs at 2.63 Å and in none at 2.93 Å. An element's sites are numbered as they come in the structure. The real crystal's pattern can be another.", "It isn't an altermagnet, since an inversion takes one spin's atoms to the other's, which makes the two spins' bands the same at every k-point. None of the orders that were searched is one.", "The remaining notes are on the crystal's structure and ground state.", "The crystal lies 174 meV per atom above another structure of this formula, one from the Materials Project in space group Fm-3m."]}}